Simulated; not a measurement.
{"formula": "C14H18N2O4", "space_group": "P-1", "property": "orbital make-up of the electronic states", "method": {"name": "r²SCAN+rVV10, with Löwdin's projections of the states", "program": "our DFT code", "known_error": "In our tests on 61 crystals, our DFT code and VASP agreed within 0.05 eV on a centre and 1 point on a share nine times in ten, but another choice of orbitals often changes a share by 10 to 60% of itself, and typically moves a centre by 0.1 eV, or by 0.3 for an early metal's d and 0.7 for a metal's p."}, "notes": ["Our DFT code projects the states on free atoms' orbitals, made orthogonal by Löwdin's method, and our own script averages over energy, so counts and shares are approximate.", "A shell's centre is the mean energy of the middle 80% of its filled states, over all its element's atoms, and its marks are the means around their 10% and 90% points. Its count includes its share of the bonds, so a formally empty shell has one too.", "Energies are from the valence-band top, and states are counted down to −12 eV. A shell may have gaps between its marks, so its centre is a mean and needn't be a level. Weight in a distant band can pull a mark far out, and the centre too.", "The shares of the highest filled and the lowest empty state are means over any states that are degenerate with them. Those within 0.3 eV can differ, since a flatter band nearby can outweigh that state.", "The rest of the states lies in shells that aren't named, such as most elements' outer s, or in no orbital, as between the atoms.", "The remaining notes are on the crystal's structure and ground state.", "In a crystal of molecules, the gap in r²SCAN+rVV10 was typically 35 to 45% narrower than by G₀W₀ in our tests."], "caution": "Some of these results are doubtful; see the notes after them.", "structure": {"cell": {"a": 7.533, "b": 9.304, "c": 10.432, "alpha": 65.76, "beta": 79.8, "gamma": 68.68}, "sites": [["C", "2i", 0.0534, 0.2097, 0.2472], ["C", "2i", 0.1058, 0.5421, 0.2381], ["C", "2i", 0.1285, 0.7256, 0.3426], ["C", "2i", 0.1313, 0.1134, 0.38], ["C", "2i", 0.1491, 0.673, 0.7706], ["C", "2i", 0.1674, 0.1978, 0.1286], ["C", "2i", 0.2073, 0.7828, 0.0939], ["C", "2i", 0.3176, 0.0049, 0.3946], ["C", "2i", 0.3185, 0.4399, 0.2554], ["C", "2i", 0.3262, 0.6002, 0.3882], ["C", "2i", 0.3541, 0.0922, 0.1429], ["C", "2i", 0.3669, 0.1232, 0.7122], ["C", "2i", 0.4155, 0.6871, 0.1381], ["C", "2i", 0.4312, -0.0058, 0.2756], ["H", "2i", 0.0186, 0.4966, 0.331], ["H", "2i", 0.0174, 0.6987, 0.4218], ["H", "2i", 0.0434, 0.1236, 0.4716], ["H", "2i", 0.0732, 0.2056, 0.8063], ["H", "2i", 0.0526, 0.5429, 0.1473], ["H", "2i", 0.1231, 0.8534, 0.3159], ["H", "2i", 0.1093, 0.274, 0.0252], ["H", "2i", 0.1794, 0.7629, 0.0045], ["H", "2i", 0.1722, 0.9155, 0.069], ["H", "2i", 0.3177, 0.4907, 0.4801], ["H", "2i", 0.3424, 0.3258, 0.3491], ["H", "2i", 0.376, 0.9277, 0.498], ["H", "2i", 0.3817, 0.4112, 0.1629], ["H", "2i", 0.4153, 0.657, 0.4094], ["H", "2i", 0.4419, 0.0827, 0.051], ["H", "2i", 0.4298, 0.5385, 0.7014], ["H", "2i", 0.4813, 0.7626, 0.1576], ["H", "2i", 0.5036, 0.6383, 0.0611], ["O", "2i", 0.2173, 0.6035, 0.89], ["O", "2i", 0.2374, 0.6512, 0.6602], ["O", "2i", 0.2674, 0.1023, 0.8275], ["O", "2i", 0.3106, 0.2325, 0.5953], ["N", "2i", 0.081, 0.7173, 0.2139], ["N", "2i", 0.4196, 0.5419, 0.2719]], "relaxed_in": "r²SCAN+rVV10", "starting_structure": "a measured one from the Crystallography Open Database"}, "values": {"filled_shells": {"C 2p": {"electrons_per_atom": 2.7, "centre_eV": -4.92, "lower_mark_eV": -9.0, "upper_mark_eV": -1.4}, "H 1s": {"electrons_per_atom": 0.7, "centre_eV": -5.58, "lower_mark_eV": -10.0, "upper_mark_eV": -2.7}, "O 2p": {"electrons_per_atom": 4.7, "centre_eV": -2.41, "lower_mark_eV": -6.3, "upper_mark_eV": -0.1}, "N 2p": {"electrons_per_atom": 3.4, "centre_eV": -6.74, "lower_mark_eV": -11.5, "upper_mark_eV": -2.2}}, "shares_within_0.3_eV_of_the_valence_band_top_percent": {"O 2p": 87, "C 2p": 9, "N 2p": 1, "H 1s": 1, "the rest": 3}, "shares_within_0.3_eV_of_the_conduction_band_bottom_percent": {"C 2p": 75, "O 2p": 20, "H 1s": 1, "the rest": 4}, "shares_of_the_highest_filled_state_percent": {"O 2p": 87, "C 2p": 10, "N 2p": 1, "H 1s": 1, "the rest": 2}, "shares_of_the_lowest_empty_state_percent": {"C 2p": 75, "O 2p": 19, "H 1s": 1, "the rest": 5}}, "ground_state": {"method": "r²SCAN+rVV10", "program": "our DFT code", "energy_above_hull_meV_per_atom": 162, "magnetic_order": "none"}, "notes_on_the_results": {"notes": ["What a shell has below the lowest energy that is counted, as in the 2s bands of N, O and F, is left out, so its count can be short. That limit may run through a band here, so the marks and centres of N 2p may depend on it.", "The remaining notes are on the crystal's structure and ground state.", "Its volume ends 8% smaller than in the measured structure from which it began. The calculation leaves out thermal and zero-point expansion."]}, "run_times": {"this_property": ["Our DFT code, r²SCAN+rVV10 single point with density of states (76 atoms, 36 k-points, 336-point k-mesh for the density of states): 5.3 min on 16 vCPUs (Intel Xeon)."]}}